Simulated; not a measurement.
{"material": "amorphous Ga₀.₇Al₀.₃O₁.₅ on 4H-SiC", "family": "amorphous insulators on GaN and silicon carbide", "design": {"channel": "4H-SiC", "host": "Ga", "guest": "Al", "share": 0.3, "nitrogen": 0}, "what": "one periodic stack of amorphous Ga₀.₇Al₀.₃O₁.₅ and 4H-SiC(0001), with two interfaces", "formula": "Al14Ga32C120H24O81Si120", "method": "Quenched from the melt with the learned potential PET-MAD, and partly relaxed in r²SCAN with the channel's inner planes held. The barriers use this stack's line-up, HSE06 edges for the channel, and dielectric-dependent PBE0 edges for the vibrating glass. The channel is two mirrored halves, whose backs are capped with hydrogen and face each other across a gap.", "check_against_measurements": {"summary": "Barriers for holes were compared with 18 photoemission values from three groups, mostly of simple oxides on GaN. A change of insulator within one group's values was 0.63 eV off, against 1.03 eV for predicting no change, but among the metal oxides alone it was hardly better than predicting no change. Barriers for electrons failed the same check (1.6 eV off, no better than no change), and oxynitrides, the interface's own dipole and the other properties are unchecked.", "properties": {"barrier for holes": {"bar": "missed, with an error in a change of 0.63 eV, where 0.5 was allowed and predicting no change gives 1.03", "least_change_taken_as_resolved": "0.65 eV"}}, "failed": {"barrier for electrons": "an error in a change of 1.63 eV, against a bar of 0.50 and 1.60 for predicting no change"}}, "known_limit": "Against 12 measured cases on GaN and SiC, ten of this method's conduction edges were within about 0.8 eV, as often high as low. MgO's was about 3 eV too low, and that of an oxide of Al and Ti 1.5 eV too high. So a change in the barrier for electrons between insulators was no better than predicting none.", "caveats": ["By our own rule, a cell is partly crystallised if its cations' strongest Bragg peak is over half a perfect crystal's. Glassy ones have 0.15 to 0.4 of it, and some lie between.", "The hybrid's gaps of these glasses can miss those of real films by about 2 eV either way. Silica's is 9.9 eV against a measured 8.9 (Afanas'ev and Stesmans, 2000), and MgO's barriers on GaN are 2.3 eV for holes and 0.1 for electrons, against a measured 1.2 and 2.8 (Supardan and colleagues, 2019)."], "quench_ps": 13.8, "partly_crystallised": false, "strongest_bragg_peak_of_the_cations": 0.194, "barriers_ev": {"electrons": -1.399, "holes": 3.638}, "r2scan_gap_at_one_k_point_ev": 0.647, "largest_force_left_ev_angstrom": 0.038, "structure_from_learned_potential": {"lattice_angstrom": [[9.228, 5.328, 0.0], [-9.228, 5.328, 0.0], [0.0, 0.0, 45.14]], "sites_fractional": [["Si", 0.9956, 0.497, 0.6086], ["Si", 0.1625, 0.835, 0.6055], ["Si", 0.9932, 0.0029, 0.6078], ["Si", 0.167, 0.333, 0.606], ["Si", 0.3287, 0.6658, 0.6076], ["Si", 0.3307, 0.1679, 0.6077], ["Si", 0.4991, 0.5055, 0.6066], ["Si", 0.6628, 0.8339, 0.6052], ["Si", 0.4939, 0.9967, 0.609], ["Si", 0.6574, 0.3301, 0.6086], ["Si", 0.8318, 0.6685, 0.6075], ["Si", 0.8282, 0.1643, 0.6065], ["C", 0.1615, 0.6649, 0.5936], ["C", 0.332, 0.0023, 0.5932], ["C", 0.1629, 0.1645, 0.5934], ["C", 0.3314, 0.5007, 0.5927], ["C", 0.4947, 0.8323, 0.5931], ["C", 0.4956, 0.3357, 0.5934], ["C", 0.6653, 0.6672, 0.5925], ["C", 0.8299, 0.0008, 0.5921], ["C", 0.6618, 0.1652, 0.594], ["C", 0.8292, 0.4984, 0.5946], ["C", 0.9953, 0.8362, 0.5933], ["C", 0.9979, 0.332, 0.5937], ["Si", 0.1656, 0.6659, 0.5517], ["Si", 0.3338, 0.0009, 0.5516], ["Si", 0.166, 0.1658, 0.5514], ["Si", 0.3333, 0.5002, 0.5512], ["Si", 0.4987, 0.8333, 0.5515], ["Si", 0.4993, 0.3338, 0.5516], ["Si", 0.6664, 0.6663, 0.5511], ["Si", 0.8331, 0.0003, 0.5509], ["Si", 0.6654, 0.1662, 0.552], ["Si", 0.8325, 0.4995, 0.5522], ["Si", 0.9989, 0.834, 0.5515], ["Si", 0.9995, 0.3333, 0.5516], ["C", 0.1667, 0.5, 0.5375], ["C", 0.3333, 0.8333, 0.5375], ["C", 0.1667, 1.0, 0.5375], ["C", 0.3333, 0.3333, 0.5375], ["C", 0.5, 0.6667, 0.5375], ["C", 0.5, 0.1667, 0.5375], ["C", 0.6667, 0.5, 0.5375], ["C", 0.8333, 0.8333, 0.5375], ["C", 0.6667, 1.0, 0.5375], ["C", 0.8333, 0.3333, 0.5375], ["C", 0.0, 0.6667, 0.5375], ["C", 0.0, 0.1667, 0.5375], ["Si", 0.1667, 0.5, 0.4955], ["Si", 0.3333, 0.8333, 0.4955], ["Si", 0.1667, 1.0, 0.4955], ["Si", 0.3333, 0.3333, 0.4955], ["Si", 0.5, 0.6667, 0.4955], ["Si", 0.5, 0.1667, 0.4955], ["Si", 0.6667, 0.5, 0.4955], ["Si", 0.8333, 0.8333, 0.4955], ["Si", 0.6667, 1.0, 0.4955], ["Si", 0.8333, 0.3333, 0.4955], ["Si", 0.0, 0.6667, 0.4955], ["Si", 0.0, 0.1667, 0.4955], ["C", 0.1667, 0.6667, 0.4816], ["C", 0.3333, 0.0, 0.4816], ["C", 0.1667, 0.1667, 0.4816], ["C", 0.3333, 0.5, 0.4816], ["C", 0.5, 0.8333, 0.4816], ["C", 0.5, 0.3333, 0.4816], ["C", 0.6667, 0.6667, 0.4816], ["C", 0.8333, 0.0, 0.4816], ["C", 0.6667, 0.1667, 0.4816], ["C", 0.8333, 0.5, 0.4816], ["C", 0.0, 0.8333, 0.4816], ["C", 0.0, 0.3333, 0.4816], ["Si", 0.1667, 0.6667, 0.4397], ["Si", 0.3333, 0.0, 0.4397], ["Si", 0.1667, 0.1667, 0.4397], ["Si", 0.3333, 0.5, 0.4397], ["Si", 0.5, 0.8333, 0.4397], ["Si", 0.5, 0.3333, 0.4397], ["Si", 0.6667, 0.6667, 0.4397], ["Si", 0.8333, 0.0, 0.4397], ["Si", 0.6667, 0.1667, 0.4397], ["Si", 0.8333, 0.5, 0.4397], ["Si", 0.0, 0.8333, 0.4397], ["Si", 0.0, 0.3333, 0.4397], ["C", 1.0, 0.5, 0.4259], ["C", 0.1667, 0.8333, 0.4259], ["C", 0.0, 0.0, 0.4259], ["C", 0.1667, 0.3333, 0.4259], ["C", 0.3333, 0.6667, 0.4259], ["C", 0.3333, 0.1667, 0.4259], ["C", 0.5, 0.5, 0.4259], ["C", 0.6667, 0.8333, 0.4259], ["C", 0.5, 1.0, 0.4259], ["C", 0.6667, 0.3333, 0.4259], ["C", 0.8333, 0.6667, 0.4259], ["C", 0.8333, 0.1667, 0.4259], ["Si", 1.0, 0.5, 0.384], ["Si", 0.1667, 0.8333, 0.384], ["Si", 0.0, 0.0, 0.384], ["Si", 0.1667, 0.3333, 0.384], ["Si", 0.3333, 0.6667, 0.384], ["Si", 0.3333, 0.1667, 0.384], ["Si", 0.5, 0.5, 0.384], ["Si", 0.6667, 0.8333, 0.384], ["Si", 0.5, 1.0, 0.384], ["Si", 0.6667, 0.3333, 0.384], ["Si", 0.8333, 0.6667, 0.384], ["Si", 0.8333, 0.1667, 0.384], ["C", 0.1667, 0.6667, 0.37], ["C", 0.3333, 0.0, 0.37], ["C", 0.1667, 0.1667, 0.37], ["C", 0.3333, 0.5, 0.37], ["C", 0.5, 0.8333, 0.37], ["C", 0.5, 0.3333, 0.37], ["C", 0.6667, 0.6667, 0.37], ["C", 0.8333, 0.0, 0.37], ["C", 0.6667, 0.1667, 0.37], ["C", 0.8333, 0.5, 0.37], ["C", 0.0, 0.8333, 0.37], ["C", 0.0, 0.3333, 0.37], ["H", 0.1667, 0.6667, 0.3463], ["H", 0.3333, 0.0, 0.3463], ["H", 0.1667, 0.1667, 0.3463], ["H", 0.3333, 0.5, 0.3463], ["H", 0.5, 0.8333, 0.3463], ["H", 0.5, 0.3333, 0.3463], ["H", 0.6667, 0.6667, 0.3463], ["H", 0.8333, 0.0, 0.3463], ["H", 0.6667, 0.1667, 0.3463], ["H", 0.8333, 0.5, 0.3463], ["H", 0.0, 0.8333, 0.3463], ["H", 0.0, 0.3333, 0.3463], ["Si", 0.0032, 0.5021, 0.9999], ["Si", 0.1665, 0.8328, 0.9995], ["Si", 0.0013, 0.0003, 0.9992], ["Si", 0.1687, 0.3338, 0.9997], ["Si", 0.3349, 0.6671, 0.9996], ["Si", 0.3348, 0.1664, 0.0002], ["Si", 0.5008, 0.4995, 0.0004], ["Si", 0.6718, 0.8308, 0.9968], ["Si", 0.4979, 0.9981, 0.9988], ["Si", 0.6674, 0.3327, 0.9994], ["Si", 0.8332, 0.6634, 0.9998], ["Si", 0.8342, 0.1695, 0.0002], ["C", 0.1682, 0.6672, 0.0139], ["C", 0.3332, 0.9987, 0.0141], ["C", 0.1675, 0.1664, 0.0138], ["C", 0.3335, 0.4996, 0.0138], ["C", 0.5047, 0.8337, 0.0122], ["C", 0.5026, 0.3334, 0.014], ["C", 0.668, 0.6667, 0.0138], ["C", 0.8339, 0.0013, 0.0126], ["C", 0.6667, 0.166, 0.0133], ["C", 0.8341, 0.4982, 0.0139], ["C", 0.9994, 0.8334, 0.0134], ["C", 0.0014, 0.3339, 0.0141], ["Si", 0.1669, 0.6668, 0.0555], ["Si", 0.3332, 0.9996, 0.0555], ["Si", 0.1666, 0.1664, 0.0555], ["Si", 0.3331, 0.4998, 0.0555], ["Si", 0.5014, 0.8336, 0.0547], ["Si", 0.5009, 0.3335, 0.0556], ["Si", 0.6669, 0.6672, 0.0554], ["Si", 0.833, 0.0, 0.0551], ["Si", 0.6667, 0.1665, 0.0554], ["Si", 0.8331, 0.4995, 0.0555], ["Si", 1.0, 0.8337, 0.0553], ["Si", 0.0002, 0.3333, 0.0557], ["C", 0.1667, 0.5, 0.0696], ["C", 0.3333, 0.8333, 0.0696], ["C", 0.1667, 1.0, 0.0696], ["C", 0.3333, 0.3333, 0.0696], ["C", 0.5, 0.6667, 0.0696], ["C", 0.5, 0.1667, 0.0696], ["C", 0.6667, 0.5, 0.0696], ["C", 0.8333, 0.8333, 0.0696], ["C", 0.6667, 1.0, 0.0696], ["C", 0.8333, 0.3333, 0.0696], ["C", 0.0, 0.6667, 0.0696], ["C", 0.0, 0.1667, 0.0696], ["Si", 0.1667, 0.5, 0.1116], ["Si", 0.3333, 0.8333, 0.1116], ["Si", 0.1667, 1.0, 0.1116], ["Si", 0.3333, 0.3333, 0.1116], ["Si", 0.5, 0.6667, 0.1116], ["Si", 0.5, 0.1667, 0.1116], ["Si", 0.6667, 0.5, 0.1116], ["Si", 0.8333, 0.8333, 0.1116], ["Si", 0.6667, 1.0, 0.1116], ["Si", 0.8333, 0.3333, 0.1116], ["Si", 0.0, 0.6667, 0.1116], ["Si", 0.0, 0.1667, 0.1116], ["C", 0.1667, 0.6667, 0.1255], ["C", 0.3333, 0.0, 0.1255], ["C", 0.1667, 0.1667, 0.1255], ["C", 0.3333, 0.5, 0.1255], ["C", 0.5, 0.8333, 0.1255], ["C", 0.5, 0.3333, 0.1255], ["C", 0.6667, 0.6667, 0.1255], ["C", 0.8333, 0.0, 0.1255], ["C", 0.6667, 0.1667, 0.1255], ["C", 0.8333, 0.5, 0.1255], ["C", 0.0, 0.8333, 0.1255], ["C", 0.0, 0.3333, 0.1255], ["Si", 0.1667, 0.6667, 0.1673], ["Si", 0.3333, 0.0, 0.1673], ["Si", 0.1667, 0.1667, 0.1673], ["Si", 0.3333, 0.5, 0.1673], ["Si", 0.5, 0.8333, 0.1673], ["Si", 0.5, 0.3333, 0.1673], ["Si", 0.6667, 0.6667, 0.1673], ["Si", 0.8333, 0.0, 0.1673], ["Si", 0.6667, 0.1667, 0.1673], ["Si", 0.8333, 0.5, 0.1673], ["Si", 0.0, 0.8333, 0.1673], ["Si", 0.0, 0.3333, 0.1673], ["C", 1.0, 0.5, 0.1812], ["C", 0.1667, 0.8333, 0.1812], ["C", 0.0, 0.0, 0.1812], ["C", 0.1667, 0.3333, 0.1812], ["C", 0.3333, 0.6667, 0.1812], ["C", 0.3333, 0.1667, 0.1812], ["C", 0.5, 0.5, 0.1812], ["C", 0.6667, 0.8333, 0.1812], ["C", 0.5, 1.0, 0.1812], ["C", 0.6667, 0.3333, 0.1812], ["C", 0.8333, 0.6667, 0.1812], ["C", 0.8333, 0.1667, 0.1812], ["Si", 1.0, 0.5, 0.2231], ["Si", 0.1667, 0.8333, 0.2231], ["Si", 0.0, 0.0, 0.2231], ["Si", 0.1667, 0.3333, 0.2231], ["Si", 0.3333, 0.6667, 0.2231], ["Si", 0.3333, 0.1667, 0.2231], ["Si", 0.5, 0.5, 0.2231], ["Si", 0.6667, 0.8333, 0.2231], ["Si", 0.5, 1.0, 0.2231], ["Si", 0.6667, 0.3333, 0.2231], ["Si", 0.8333, 0.6667, 0.2231], ["Si", 0.8333, 0.1667, 0.2231], ["C", 0.1667, 0.6667, 0.2371], ["C", 0.3333, 0.0, 0.2371], ["C", 0.1667, 0.1667, 0.2371], ["C", 0.3333, 0.5, 0.2371], ["C", 0.5, 0.8333, 0.2371], ["C", 0.5, 0.3333, 0.2371], ["C", 0.6667, 0.6667, 0.2371], ["C", 0.8333, 0.0, 0.2371], ["C", 0.6667, 0.1667, 0.2371], ["C", 0.8333, 0.5, 0.2371], ["C", 0.0, 0.8333, 0.2371], ["C", 0.0, 0.3333, 0.2371], ["H", 0.1667, 0.6667, 0.2608], ["H", 0.3333, 0.0, 0.2608], ["H", 0.1667, 0.1667, 0.2608], ["H", 0.3333, 0.5, 0.2608], ["H", 0.5, 0.8333, 0.2608], ["H", 0.5, 0.3333, 0.2608], ["H", 0.6667, 0.6667, 0.2608], ["H", 0.8333, 0.0, 0.2608], ["H", 0.6667, 0.1667, 0.2608], ["H", 0.8333, 0.5, 0.2608], ["H", 0.0, 0.8333, 0.2608], ["H", 0.0, 0.3333, 0.2608], ["O", 0.9881, 0.4798, 0.6448], ["O", 0.9525, 0.7138, 0.7066], ["O", 0.999, 0.0123, 0.8595], ["O", 0.1922, 0.3231, 0.7484], ["O", 0.2746, 0.9964, 0.9146], ["Al", 0.4946, 0.2925, 0.6707], ["O", 0.3397, 0.7628, 0.7585], ["O", 0.4825, 0.9843, 0.6445], ["O", 0.3463, 0.3214, 0.689], ["O", 0.9971, 0.6718, 0.8605], ["O", 0.8673, 0.3929, 0.9067], ["Al", 0.8427, 0.3556, 0.9473], ["O", 0.1635, 0.8432, 0.6406], ["O", 0.1699, 0.6844, 0.9108], ["Al", 0.0041, 0.1691, 0.9494], ["O", 0.0827, 0.7354, 0.7932], ["Ga", 0.1633, 0.1703, 0.6691], ["Ga", 0.105, 0.155, 0.7712], ["Ga", 0.8871, 0.2542, 0.7869], ["O", 0.4942, 0.7925, 0.905], ["Al", 0.6805, 0.6433, 0.6661], ["O", 0.0327, 0.2683, 0.6904], ["O", 0.4884, 0.242, 0.8079], ["O", 0.168, 0.0615, 0.7984], ["O", 0.5384, 0.618, 0.7321], ["O", 0.676, 0.3223, 0.9623], ["O", 0.7798, 0.8621, 0.8925], ["O", 0.4701, 0.83, 0.7014], ["Ga", 0.2221, 0.9274, 0.7864], ["Ga", 0.4211, 0.1373, 0.7347], ["O", 0.536, 0.696, 0.851], ["O", 0.114, 0.9952, 0.6897], ["Ga", 0.284, 0.698, 0.7183], ["Ga", 0.0574, 0.9038, 0.7257], ["O", 0.7466, 0.0843, 0.878], ["Ga", 0.03, 0.5535, 0.8852], ["Ga", 0.916, 0.3181, 0.668], ["O", 0.2457, 0.2577, 0.8722], ["O", 0.7343, 0.0298, 0.6961], ["Al", 0.8236, 0.9407, 0.7699], ["O", 0.6397, 0.4819, 0.6871], ["O", 0.5056, 0.5296, 0.6443], ["O", 0.185, 0.3342, 0.6427], ["Ga", 0.1707, 0.1322, 0.8377], ["Ga", 0.1804, 0.45, 0.827], ["O", 0.8329, 0.6524, 0.964], ["O", 0.5605, 0.0887, 0.7458], ["O", 0.9303, 0.103, 0.7919], ["O", 0.1607, 0.8283, 0.9641], ["Ga", 0.7815, 0.7466, 0.9381], ["Ga", 0.4109, 0.3442, 0.7926], ["Ga", 0.3199, 0.1482, 0.8899], ["Al", 0.449, 0.7857, 0.8318], ["Al", 0.6756, 0.3147, 0.8155], ["O", 0.4193, 0.3011, 0.751], ["Ga", 0.1664, 0.6208, 0.7789], ["O", 0.8524, 0.1925, 0.9614], ["O", 0.8159, 0.733, 0.838], ["O", 0.6278, 0.3132, 0.6437], ["Al", 0.6274, 0.8325, 0.7137], ["O", 0.1086, 0.5524, 0.7388], ["O", 0.3237, 0.6511, 0.6433], ["Al", 0.8873, 0.0477, 0.8838], ["O", 0.6927, 0.8279, 0.9607], ["O", 0.7117, 0.1843, 0.8018], ["O", 0.2845, 0.6428, 0.8175], ["Al", 0.5562, 0.9653, 0.8902], ["O", 0.9945, 0.0116, 0.9627], ["O", 0.7388, 0.7989, 0.6895], ["O", 0.7468, 0.4998, 0.7483], ["O", 0.983, 0.0251, 0.6447], ["Al", 0.5962, 0.7203, 0.8882], ["Ga", 0.9277, 0.6565, 0.8212], ["Ga", 0.7303, 0.1623, 0.7219], ["O", 0.103, 0.4369, 0.8661], ["O", 0.994, 0.4928, 0.9638], ["Ga", 0.1691, 0.3477, 0.8932], ["O", 0.6238, 0.2511, 0.853], ["Ga", 0.7968, 0.5086, 0.7104], ["O", 0.2862, 0.5264, 0.7027], ["O", 0.9791, 0.9923, 0.7469], ["O", 0.7793, 0.7672, 0.7816], ["Ga", 0.9192, 0.8064, 0.8735], ["O", 0.5028, 0.5049, 0.965], ["O", 0.3434, 0.175, 0.9646], ["O", 0.3293, 0.1808, 0.6442], ["O", 0.8919, 0.2479, 0.7462], ["O", 0.8271, 0.1523, 0.6434], ["O", 0.237, 0.9792, 0.7466], ["Ga", 0.4694, 0.4463, 0.9281], ["O", 0.0495, 0.4288, 0.7976], ["Ga", 0.3223, 0.5019, 0.6634], ["O", 0.2909, 0.0613, 0.8525], ["Ga", 0.7178, 0.2457, 0.8857], ["O", 0.5399, 0.5378, 0.7941], ["Ga", 0.4515, 0.1249, 0.9411], ["O", 0.6743, 0.9188, 0.7495], ["O", 0.5667, 0.1128, 0.909], ["Ga", 0.5188, 0.9229, 0.7719], ["Ga", 0.3233, 0.6623, 0.926], ["O", 0.2375, 0.315, 0.814], ["O", 0.8091, 0.3412, 0.6989], ["O", 0.6301, 0.6083, 0.9108], ["O", 0.4607, 0.1316, 0.6942], ["Al", 0.4184, 0.9441, 0.6805], ["Ga", 0.0693, 0.3682, 0.7262], ["O", 0.3957, 0.9536, 0.8012], ["Ga", 0.4543, 0.0779, 0.8348], ["O", 0.8028, 0.4846, 0.8084], ["Al", 0.8007, 0.9779, 0.6644], ["O", 0.3335, 0.6674, 0.9643], ["O", 0.4643, 0.9255, 0.8558], ["Ga", 0.3764, 0.4277, 0.725], ["O", 0.2393, 0.8177, 0.6944], ["O", 0.325, 0.4939, 0.9121], ["O", 0.6749, 0.8391, 0.6408], ["O", 0.1549, 0.3204, 0.9634], ["O", 0.0069, 0.1838, 0.9099], ["O", 0.584, 0.8468, 0.8042], ["Al", 0.1337, 0.8268, 0.9271], ["O", 0.8308, 0.6791, 0.6437], ["Ga", 0.6592, 0.5978, 0.7592], ["Ga", 0.6533, 0.7124, 0.8162], ["Ga", 0.0764, 0.8054, 0.6748], ["O", 0.9615, 0.792, 0.9128], ["O", 0.4924, 0.0038, 0.9631], ["O", 0.4653, 0.2874, 0.9125]]}, "structure_after_r2scan": {"lattice_angstrom": [[9.228, 5.328, 0.0], [-9.228, 5.328, 0.0], [0.0, 0.0, 45.14]], "sites_fractional": [["Si", 0.9973, 0.4986, 0.6084], ["Si", 0.1649, 0.8353, 0.6055], ["Si", 0.996, 0.0031, 0.6074], ["Si", 0.169, 0.3329, 0.6063], ["Si", 0.33, 0.6665, 0.6075], ["Si", 0.3337, 0.1676, 0.607], ["Si", 0.5003, 0.5057, 0.6066], ["Si", 0.6651, 0.8343, 0.6056], ["Si", 0.4963, 0.997, 0.6087], ["Si", 0.6597, 0.3309, 0.6086], ["Si", 0.8334, 0.6683, 0.6077], ["Si", 0.8302, 0.1657, 0.6063], ["C", 0.1631, 0.6657, 0.5936], ["C", 0.334, 0.002, 0.5931], ["C", 0.1654, 0.165, 0.5935], ["C", 0.3324, 0.501, 0.593], ["C", 0.4971, 0.8325, 0.5934], ["C", 0.4977, 0.3364, 0.5935], ["C", 0.6669, 0.6677, 0.5929], ["C", 0.8316, 0.0014, 0.5924], ["C", 0.6636, 0.166, 0.5941], ["C", 0.8305, 0.4988, 0.5946], ["C", 0.9972, 0.836, 0.5935], ["C", 0.0001, 0.3329, 0.594], ["Si", 0.1658, 0.666, 0.5516], ["Si", 0.3341, 0.0007, 0.5514], ["Si", 0.1663, 0.1658, 0.5513], ["Si", 0.3334, 0.5002, 0.5512], ["Si", 0.4991, 0.8332, 0.5515], ["Si", 0.4997, 0.3341, 0.5515], ["Si", 0.6667, 0.6663, 0.5512], ["Si", 0.8332, 0.0003, 0.5509], ["Si", 0.6658, 0.1663, 0.5518], ["Si", 0.8327, 0.4996, 0.5521], ["Si", 0.999, 0.8339, 0.5514], ["Si", 0.0, 0.3334, 0.5516], ["C", 0.1667, 0.5, 0.5375], ["C", 0.3333, 0.8333, 0.5375], ["C", 0.1667, 1.0, 0.5375], ["C", 0.3333, 0.3333, 0.5375], ["C", 0.5, 0.6667, 0.5375], ["C", 0.5, 0.1667, 0.5375], ["C", 0.6667, 0.5, 0.5375], ["C", 0.8333, 0.8333, 0.5375], ["C", 0.6667, 1.0, 0.5375], ["C", 0.8333, 0.3333, 0.5375], ["C", 0.0, 0.6667, 0.5375], ["C", 0.0, 0.1667, 0.5375], ["Si", 0.1667, 0.5, 0.4955], ["Si", 0.3333, 0.8333, 0.4955], ["Si", 0.1667, 1.0, 0.4955], ["Si", 0.3333, 0.3333, 0.4955], ["Si", 0.5, 0.6667, 0.4955], ["Si", 0.5, 0.1667, 0.4955], ["Si", 0.6667, 0.5, 0.4955], ["Si", 0.8333, 0.8333, 0.4955], ["Si", 0.6667, 1.0, 0.4955], ["Si", 0.8333, 0.3333, 0.4955], ["Si", 0.0, 0.6667, 0.4955], ["Si", 0.0, 0.1667, 0.4955], ["C", 0.1667, 0.6667, 0.4816], ["C", 0.3333, 0.0, 0.4816], ["C", 0.1667, 0.1667, 0.4816], ["C", 0.3333, 0.5, 0.4816], ["C", 0.5, 0.8333, 0.4816], ["C", 0.5, 0.3333, 0.4816], ["C", 0.6667, 0.6667, 0.4816], ["C", 0.8333, 0.0, 0.4816], ["C", 0.6667, 0.1667, 0.4816], ["C", 0.8333, 0.5, 0.4816], ["C", 0.0, 0.8333, 0.4816], ["C", 0.0, 0.3333, 0.4816], ["Si", 0.1667, 0.6667, 0.4397], ["Si", 0.3333, 0.0, 0.4397], ["Si", 0.1667, 0.1667, 0.4397], ["Si", 0.3333, 0.5, 0.4397], ["Si", 0.5, 0.8333, 0.4397], ["Si", 0.5, 0.3333, 0.4397], ["Si", 0.6667, 0.6667, 0.4397], ["Si", 0.8333, 0.0, 0.4397], ["Si", 0.6667, 0.1667, 0.4397], ["Si", 0.8333, 0.5, 0.4397], ["Si", 0.0, 0.8333, 0.4397], ["Si", 0.0, 0.3333, 0.4397], ["C", 1.0, 0.5, 0.4259], ["C", 0.1667, 0.8333, 0.4259], ["C", 0.0, 0.0, 0.4259], ["C", 0.1667, 0.3333, 0.4259], ["C", 0.3333, 0.6667, 0.4259], ["C", 0.3333, 0.1667, 0.4259], ["C", 0.5, 0.5, 0.4259], ["C", 0.6667, 0.8333, 0.4259], ["C", 0.5, 1.0, 0.4259], ["C", 0.6667, 0.3333, 0.4259], ["C", 0.8333, 0.6667, 0.4259], ["C", 0.8333, 0.1667, 0.4259], ["Si", 1.0, 0.5, 0.384], ["Si", 0.1667, 0.8333, 0.384], ["Si", 0.0, 0.0, 0.384], ["Si", 0.1667, 0.3333, 0.384], ["Si", 0.3333, 0.6667, 0.384], ["Si", 0.3333, 0.1667, 0.384], ["Si", 0.5, 0.5, 0.384], ["Si", 0.6667, 0.8333, 0.384], ["Si", 0.5, 1.0, 0.384], ["Si", 0.6667, 0.3333, 0.384], ["Si", 0.8333, 0.6667, 0.384], ["Si", 0.8333, 0.1667, 0.384], ["C", 0.1667, 0.6667, 0.37], ["C", 0.3333, 0.0, 0.37], ["C", 0.1667, 0.1667, 0.37], ["C", 0.3333, 0.5, 0.37], ["C", 0.5, 0.8333, 0.37], ["C", 0.5, 0.3333, 0.37], ["C", 0.6667, 0.6667, 0.37], ["C", 0.8333, 0.0, 0.37], ["C", 0.6667, 0.1667, 0.37], ["C", 0.8333, 0.5, 0.37], ["C", 0.0, 0.8333, 0.37], ["C", 0.0, 0.3333, 0.37], ["H", 0.1667, 0.6667, 0.3463], ["H", 0.3333, 0.0, 0.3463], ["H", 0.1667, 0.1667, 0.3463], ["H", 0.3333, 0.5, 0.3463], ["H", 0.5, 0.8333, 0.3463], ["H", 0.5, 0.3333, 0.3463], ["H", 0.6667, 0.6667, 0.3463], ["H", 0.8333, 0.0, 0.3463], ["H", 0.6667, 0.1667, 0.3463], ["H", 0.8333, 0.5, 0.3463], ["H", 0.0, 0.8333, 0.3463], ["H", 0.0, 0.3333, 0.3463], ["Si", 0.0036, 0.5015, 0.0003], ["Si", 0.1672, 0.8324, 0.9999], ["Si", 0.0014, 0.999, 0.9996], ["Si", 0.169, 0.3332, 0.9999], ["Si", 0.3352, 0.6665, 0.0002], ["Si", 0.3354, 0.166, 0.0001], ["Si", 0.5012, 0.4992, 0.0008], ["Si", 0.6715, 0.8303, 0.9974], ["Si", 0.4985, 0.9969, 0.9992], ["Si", 0.6676, 0.3319, 0.9999], ["Si", 0.8338, 0.6629, 0.0003], ["Si", 0.8344, 0.1686, 0.0007], ["C", 0.1686, 0.6669, 0.0139], ["C", 0.3337, 0.9985, 0.0141], ["C", 0.1681, 0.1657, 0.0136], ["C", 0.3338, 0.499, 0.0139], ["C", 0.5047, 0.8329, 0.0125], ["C", 0.5026, 0.3329, 0.0139], ["C", 0.6685, 0.6661, 0.0139], ["C", 0.8341, 0.0005, 0.0128], ["C", 0.6669, 0.1652, 0.0134], ["C", 0.8343, 0.4976, 0.014], ["C", 0.9999, 0.8327, 0.0135], ["C", 0.0019, 0.3335, 0.0141], ["Si", 0.1669, 0.6666, 0.0556], ["Si", 0.3332, 0.9995, 0.0556], ["Si", 0.1668, 0.1662, 0.0555], ["Si", 0.333, 0.4995, 0.0557], ["Si", 0.5013, 0.8333, 0.055], ["Si", 0.5009, 0.3333, 0.0557], ["Si", 0.6669, 0.667, 0.0555], ["Si", 0.833, 0.9999, 0.0553], ["Si", 0.6667, 0.1663, 0.0556], ["Si", 0.8331, 0.4994, 0.0557], ["Si", 0.0, 0.8336, 0.0555], ["Si", 0.0004, 0.3334, 0.0558], ["C", 0.1667, 0.5, 0.0696], ["C", 0.3333, 0.8333, 0.0696], ["C", 0.1667, 1.0, 0.0696], ["C", 0.3333, 0.3333, 0.0696], ["C", 0.5, 0.6667, 0.0696], ["C", 0.5, 0.1667, 0.0696], ["C", 0.6667, 0.5, 0.0696], ["C", 0.8333, 0.8333, 0.0696], ["C", 0.6667, 1.0, 0.0696], ["C", 0.8333, 0.3333, 0.0696], ["C", 0.0, 0.6667, 0.0696], ["C", 0.0, 0.1667, 0.0696], ["Si", 0.1667, 0.5, 0.1116], ["Si", 0.3333, 0.8333, 0.1116], ["Si", 0.1667, 1.0, 0.1116], ["Si", 0.3333, 0.3333, 0.1116], ["Si", 0.5, 0.6667, 0.1116], ["Si", 0.5, 0.1667, 0.1116], ["Si", 0.6667, 0.5, 0.1116], ["Si", 0.8333, 0.8333, 0.1116], ["Si", 0.6667, 1.0, 0.1116], ["Si", 0.8333, 0.3333, 0.1116], ["Si", 0.0, 0.6667, 0.1116], ["Si", 0.0, 0.1667, 0.1116], ["C", 0.1667, 0.6667, 0.1255], ["C", 0.3333, 0.0, 0.1255], ["C", 0.1667, 0.1667, 0.1255], ["C", 0.3333, 0.5, 0.1255], ["C", 0.5, 0.8333, 0.1255], ["C", 0.5, 0.3333, 0.1255], ["C", 0.6667, 0.6667, 0.1255], ["C", 0.8333, 0.0, 0.1255], ["C", 0.6667, 0.1667, 0.1255], ["C", 0.8333, 0.5, 0.1255], ["C", 0.0, 0.8333, 0.1255], ["C", 0.0, 0.3333, 0.1255], ["Si", 0.1667, 0.6667, 0.1673], ["Si", 0.3333, 0.0, 0.1673], ["Si", 0.1667, 0.1667, 0.1673], ["Si", 0.3333, 0.5, 0.1673], ["Si", 0.5, 0.8333, 0.1673], ["Si", 0.5, 0.3333, 0.1673], ["Si", 0.6667, 0.6667, 0.1673], ["Si", 0.8333, 0.0, 0.1673], ["Si", 0.6667, 0.1667, 0.1673], ["Si", 0.8333, 0.5, 0.1673], ["Si", 0.0, 0.8333, 0.1673], ["Si", 0.0, 0.3333, 0.1673], ["C", 1.0, 0.5, 0.1812], ["C", 0.1667, 0.8333, 0.1812], ["C", 0.0, 0.0, 0.1812], ["C", 0.1667, 0.3333, 0.1812], ["C", 0.3333, 0.6667, 0.1812], ["C", 0.3333, 0.1667, 0.1812], ["C", 0.5, 0.5, 0.1812], ["C", 0.6667, 0.8333, 0.1812], ["C", 0.5, 1.0, 0.1812], ["C", 0.6667, 0.3333, 0.1812], ["C", 0.8333, 0.6667, 0.1812], ["C", 0.8333, 0.1667, 0.1812], ["Si", 1.0, 0.5, 0.2231], ["Si", 0.1667, 0.8333, 0.2231], ["Si", 0.0, 0.0, 0.2231], ["Si", 0.1667, 0.3333, 0.2231], ["Si", 0.3333, 0.6667, 0.2231], ["Si", 0.3333, 0.1667, 0.2231], ["Si", 0.5, 0.5, 0.2231], ["Si", 0.6667, 0.8333, 0.2231], ["Si", 0.5, 1.0, 0.2231], ["Si", 0.6667, 0.3333, 0.2231], ["Si", 0.8333, 0.6667, 0.2231], ["Si", 0.8333, 0.1667, 0.2231], ["C", 0.1667, 0.6667, 0.2371], ["C", 0.3333, 0.0, 0.2371], ["C", 0.1667, 0.1667, 0.2371], ["C", 0.3333, 0.5, 0.2371], ["C", 0.5, 0.8333, 0.2371], ["C", 0.5, 0.3333, 0.2371], ["C", 0.6667, 0.6667, 0.2371], ["C", 0.8333, 0.0, 0.2371], ["C", 0.6667, 0.1667, 0.2371], ["C", 0.8333, 0.5, 0.2371], ["C", 0.0, 0.8333, 0.2371], ["C", 0.0, 0.3333, 0.2371], ["H", 0.1667, 0.6667, 0.2608], ["H", 0.3333, 0.0, 0.2608], ["H", 0.1667, 0.1667, 0.2608], ["H", 0.3333, 0.5, 0.2608], ["H", 0.5, 0.8333, 0.2608], ["H", 0.5, 0.3333, 0.2608], ["H", 0.6667, 0.6667, 0.2608], ["H", 0.8333, 0.0, 0.2608], ["H", 0.6667, 0.1667, 0.2608], ["H", 0.8333, 0.5, 0.2608], ["H", 0.0, 0.8333, 0.2608], ["H", 0.0, 0.3333, 0.2608], ["O", 0.9916, 0.4866, 0.6449], ["O", 0.9577, 0.7095, 0.7066], ["O", 0.0064, 0.0111, 0.859], ["O", 0.1951, 0.3172, 0.7478], ["O", 0.2878, 0.9944, 0.9146], ["Al", 0.5004, 0.2917, 0.6707], ["O", 0.3535, 0.7655, 0.7591], ["O", 0.4881, 0.9863, 0.6445], ["O", 0.3488, 0.3094, 0.69], ["O", 0.009, 0.6706, 0.861], ["O", 0.8777, 0.3938, 0.907], ["Al", 0.8443, 0.3533, 0.9479], ["O", 0.1706, 0.8475, 0.6408], ["O", 0.1789, 0.6831, 0.9113], ["Al", 0.0039, 0.167, 0.9498], ["O", 0.0967, 0.7359, 0.7944], ["Ga", 0.1765, 0.1634, 0.6674], ["Ga", 0.1153, 0.1496, 0.7702], ["Ga", 0.9005, 0.2555, 0.7871], ["O", 0.5028, 0.7934, 0.9055], ["Al", 0.6815, 0.646, 0.6659], ["O", 0.0351, 0.2836, 0.6904], ["O", 0.5027, 0.2406, 0.8082], ["O", 0.1802, 0.0621, 0.7985], ["O", 0.5315, 0.5993, 0.7354], ["O", 0.675, 0.3187, 0.9622], ["O", 0.7895, 0.8618, 0.8926], ["O", 0.481, 0.8395, 0.7019], ["Ga", 0.2339, 0.9271, 0.7867], ["Ga", 0.4282, 0.1336, 0.7348], ["O", 0.5477, 0.6978, 0.8517], ["O", 0.1197, 0.9894, 0.6893], ["Ga", 0.2976, 0.6991, 0.7187], ["Ga", 0.0677, 0.899, 0.7251], ["O", 0.7546, 0.0824, 0.8784], ["Ga", 0.0403, 0.5527, 0.8858], ["Ga", 0.9169, 0.3245, 0.6676], ["O", 0.2503, 0.2533, 0.8737], ["O", 0.7518, 0.039, 0.6963], ["Al", 0.8338, 0.9381, 0.77], ["O", 0.6394, 0.4829, 0.6874], ["O", 0.5066, 0.5304, 0.6446], ["O", 0.1913, 0.3319, 0.6432], ["Ga", 0.1809, 0.1319, 0.8383], ["Ga", 0.1944, 0.4502, 0.8278], ["O", 0.8338, 0.651, 0.9643], ["O", 0.5716, 0.0914, 0.7462], ["O", 0.9425, 0.1026, 0.7909], ["O", 0.1621, 0.8282, 0.9644], ["Ga", 0.7882, 0.7521, 0.9396], ["Ga", 0.4215, 0.3402, 0.7937], ["Ga", 0.3285, 0.1467, 0.8909], ["Al", 0.4612, 0.7877, 0.8325], ["Al", 0.6893, 0.3115, 0.8156], ["O", 0.4193, 0.2897, 0.7524], ["Ga", 0.1813, 0.622, 0.7798], ["O", 0.853, 0.1912, 0.9615], ["O", 0.8261, 0.7284, 0.8385], ["O", 0.6339, 0.3163, 0.6439], ["Al", 0.6459, 0.8563, 0.7125], ["O", 0.1237, 0.5558, 0.7399], ["O", 0.3244, 0.6536, 0.6435], ["Al", 0.8959, 0.0465, 0.8837], ["O", 0.6919, 0.8275, 0.961], ["O", 0.724, 0.1791, 0.8021], ["O", 0.2975, 0.6429, 0.8182], ["Al", 0.5639, 0.967, 0.8912], ["O", 0.9931, 0.0085, 0.9627], ["O", 0.741, 0.7969, 0.6906], ["O", 0.7524, 0.4978, 0.7487], ["O", 0.9893, 0.0273, 0.6448], ["Al", 0.6053, 0.7209, 0.8891], ["Ga", 0.9401, 0.6541, 0.8219], ["Ga", 0.7402, 0.1712, 0.722], ["O", 0.1126, 0.4352, 0.8666], ["O", 0.9936, 0.4919, 0.9641], ["Ga", 0.1765, 0.3457, 0.8947], ["O", 0.6369, 0.2492, 0.853], ["Ga", 0.7962, 0.5097, 0.7103], ["O", 0.2989, 0.5291, 0.7025], ["O", 0.9882, 0.9841, 0.747], ["O", 0.7859, 0.7646, 0.7821], ["Ga", 0.9286, 0.8056, 0.874], ["O", 0.5037, 0.5053, 0.9653], ["O", 0.3465, 0.1745, 0.9643], ["O", 0.3365, 0.1787, 0.6439], ["O", 0.8996, 0.255, 0.7465], ["O", 0.8312, 0.1557, 0.6435], ["O", 0.2453, 0.9736, 0.7466], ["Ga", 0.4791, 0.447, 0.9288], ["O", 0.0669, 0.4269, 0.7978], ["Ga", 0.3231, 0.5041, 0.6628], ["O", 0.3035, 0.0652, 0.8529], ["Ga", 0.7298, 0.2458, 0.8859], ["O", 0.5545, 0.532, 0.7968], ["Ga", 0.4668, 0.133, 0.9427], ["O", 0.6857, 0.9202, 0.7497], ["O", 0.5804, 0.1174, 0.9099], ["Ga", 0.532, 0.9254, 0.7725], ["Ga", 0.3327, 0.6623, 0.9267], ["O", 0.2532, 0.3163, 0.8158], ["O", 0.8069, 0.343, 0.6987], ["O", 0.6388, 0.6096, 0.9117], ["O", 0.4667, 0.1293, 0.6944], ["Al", 0.4201, 0.9429, 0.6799], ["Ga", 0.0768, 0.372, 0.7265], ["O", 0.4069, 0.9538, 0.8018], ["Ga", 0.465, 0.0781, 0.8353], ["O", 0.8276, 0.4778, 0.8096], ["Al", 0.8115, 0.9868, 0.6632], ["O", 0.3348, 0.6665, 0.9647], ["O", 0.4742, 0.9259, 0.8565], ["Ga", 0.3794, 0.4188, 0.7251], ["O", 0.2431, 0.8118, 0.6945], ["O", 0.3337, 0.4947, 0.9123], ["O", 0.682, 0.8405, 0.6415], ["O", 0.1546, 0.3186, 0.9635], ["O", 0.0115, 0.1823, 0.9101], ["O", 0.5953, 0.8476, 0.8048], ["Al", 0.1438, 0.8276, 0.9275], ["O", 0.8327, 0.6781, 0.6441], ["Ga", 0.6625, 0.5928, 0.7604], ["Ga", 0.6639, 0.7112, 0.8171], ["Ga", 0.0789, 0.7966, 0.6743], ["O", 0.9725, 0.7933, 0.9129], ["O", 0.4957, 0.0018, 0.9633], ["O", 0.4747, 0.2892, 0.9126]]}, "definitions": "The barrier for holes is the channel's valence edge less the insulator's, and that for electrons is the insulator's conduction edge less the channel's. By our own rule, the glass's valence edge passes over one filled level for every 20 anions, which in oxides usually puts it 0.2 to 0.7 eV under the highest, and with nitrogen can put it further. Its conduction edge passes over up to as many empty levels that are spread over fewer than ten atoms.", "run_times": ["r²SCAN and HSE06 on the channel's crystal (8 atoms): 8 s on 16 vCPUs (Intel Xeon).", "melt, quench and vibrations of the glass with PET-MAD, 6 runs (125 atoms): 1,262 to 3,240 s each on 4 vCPUs (AMD EPYC, Intel Xeon).", "r²SCAN relaxation of the glass in the DFT code, 6 runs (125 atoms): 113 to 561 s each on 16 vCPUs (AMD EPYC, Intel Xeon).", "levels of the glass in the DFT code, once with HSE06 and twice with dielectric-dependent PBE0, 6 runs (125 atoms): 274 to 1,217 s each on 16 vCPUs (AMD EPYC, Intel Xeon).", "melt and quench of the insulator on the channel with PET-MAD, 10 runs (295 atoms): 711 to 2,406 s each on 16 vCPUs (AMD EPYC, Intel Xeon).", "r²SCAN relaxation of the stack in the DFT code, 10 runs (391 atoms): 195 to 609 s each on 16 vCPUs (AMD EPYC, Intel Xeon)."]}